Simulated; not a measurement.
{"formula": "SrCa2Sn9", "space_group": "P4/mmm", "property": "relaxed structure and formation energy", "method": {"name": "r²SCAN", "program": "dft", "known_error": "On alloys and other crystals with few anions or none in our tests, it missed measured formation enthalpies by 0.05 eV per atom and volumes by 1.5% on average. Its competing phases and elements may have used any of our builds. Put on one zero, their energies agreed within 0.13 meV per atom in nine of ten, but about one magnetic run in fifty ended in another state."}, "notes": ["A learned potential took the relaxation's first steps, and DFT finished it. No distortion of lower symmetry was looked for, except any that an order of spins or orbitals brings, so the crystal may be unstable against one.", "The values with spin–orbit coupling rest on a further run, with no atom moved. All the others leave it out.", "The hull is built from a list of measured and predicted phases of these elements, in the same method. Most of those were relaxed by a learned potential and then loosely by DFT, which in a few left the potential's cell as it was.", "The states at the Fermi level are averaged over about 0.1 eV.", "A label such as Sn1 counts that element's sites, in the structure's order.", "The formation energy is relative to fcc Sr (ferromagnetic in r²SCAN, unlike the real metal; the moments lower that metal by about 8 meV per Sr atom), fcc Ca and grey Sn.", "Our list of phases has no other structure of this formula, so none was compared.", "r²SCAN puts grey tin, the reference for Sn, about 0.1 eV per atom too far below white tin, the metal (against the real difference in Mehl et al., arXiv:2010.07168). So a metal's formation energy can be about 0.1 eV too high for each Sn atom, as our fit to measured intermetallics also finds, with a wide scatter. That changes its energy above the hull only where elemental Sn is a competing phase."], "values": {"formation_energy_eV_per_atom": -0.36, "energy_above_hull_meV_per_atom": 65, "cohesive_energy_eV_per_atom": 3.3, "band_gap_eV": 0.0, "states_at_fermi_level_per_eV_per_atom": 0.27, "unenhanced_sommerfeld_coefficient_mJ_per_K2_per_mol_of_atoms": 0.63, "density_g_per_cm3": 6.28, "volume_Å3_per_atom": 27.23, "magnetic_order": "none", "formation_energy_with_spin_orbit_eV_per_atom": -0.358, "band_gap_with_spin_orbit_eV": 0.0, "states_at_fermi_level_with_spin_orbit_per_eV_per_atom": 0.27, "dimensions_of_bonding": 3, "is_polar": false, "nearest_neighbours_Å": {"Ca–Sn": 3.34, "Sn–Sn": 3.34, "Sr–Sn": 3.38}, "neighbours": {"Sr": "12 Sn (4 at 3.38 and 8 at 3.43 Å) [cuboctahedron]", "Ca": "12 Sn (4 at 3.34, 4 at 3.35 and 4 at 3.38 Å) [cuboctahedron]", "Sn1": "4 Sr at 3.38 Å and 8 Sn at 3.43 Å [cuboctahedron]", "Sn2": "4 Ca at 3.35 Å and 8 Sn (4 at 3.35 and 4 at 3.38 Å) [cuboctahedron]", "Sn3": "8 Sn (4 at 3.34 and 4 at 3.35 Å) and 4 Ca at 3.38 Å", "Sn4": "8 Sn (2 at 3.34, 4 at 3.38 and 2 at 3.43 Å), 2 Ca at 3.34 Å and 2 Sr at 3.43 Å"}, "lowest_mixture_of_other_formulas": [{"formula": "CaSn2", "space_group": "R-3m", "share_of_atoms": 0.5, "formation_energy_eV_per_atom": -0.548, "structure_is_by_analogy": true}, {"formula": "SrSn2", "space_group": "P6_3mc", "share_of_atoms": 0.25, "formation_energy_eV_per_atom": -0.604, "structure_is_by_analogy": true}, {"formula": "Sn", "share_of_atoms": 0.25}], "energy_above_that_mixture_meV_per_atom": 65}, "structure": {"cell": {"a": 4.785, "c": 14.274}, "sites": [["Sr", "1a", 0, 0, 0], ["Ca", "2g", 0, 0, 0.3357], ["Sn", "1c", 0.5, 0.5, 0], ["Sn", "2e", 0, 0.5, 0.5], ["Sn", "2h", 0.5, 0.5, 0.3356], ["Sn", "4i", 0, 0.5, 0.1719]], "relaxed_in": "r²SCAN", "before_relaxation": {"source": "a calculated one from the Alexandria database", "space_group": "P4/mmm", "cell": {"a": 4.798, "c": 14.362}, "sites": [["Sr", "1a", 0, 0, 0], ["Ca", "2g", 0, 0, 0.3354], ["Sn", "1c", 0.5, 0.5, 0], ["Sn", "2e", 0, 0.5, 0.5], ["Sn", "2h", 0.5, 0.5, 0.3354], ["Sn", "4i", 0, 0.5, 0.1716]]}}, "notes_on_the_results": {"notes": ["The relaxed crystal is itself among the listed phases, one from Alexandria.", "No moments survive from a start with parallel spins."]}, "run_times": {"relaxation_and_ground_state": ["The learned potential PET-MAD, first guess at the structure, which DFT may not use (12 atoms): 20 s on 4 vCPUs (AMD EPYC).", "r²SCAN single point, 4 runs (12 atoms): from 10 s (128 k-points, light settings) to 24 s (288 k-points) on 4 vCPUs (AMD EPYC), summing to 69 s.", "r²SCAN relaxation (12 atoms, 128 k-points, 4 steps): 7 s on 16 vCPUs (AMD EPYC).", "r²SCAN single point with band energies (12 atoms, 128 k-points, bands at 85 k-points): 12 s on 16 vCPUs (AMD EPYC).", "r²SCAN single point with density of states (12 atoms, 72 k-points, 576-point k-mesh for the density of states): 8 s on 16 vCPUs (AMD EPYC).", "r²SCAN+SOC single point with density of states (12 atoms, 72 k-points, 576-point k-mesh for the density of states): 24 s on 16 vCPUs (AMD EPYC).", "Together these used 20 vCPU-minutes."]}}